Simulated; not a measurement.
{"formula": "LaScSn", "space_group": "I4/mmm", "property": "electric field gradients and quadrupole couplings", "method": {"name": "r²SCAN", "program": "dft", "known_error": "In our tests on 74 crystals, none a known magnet or with a U, 83 quadrupole couplings lay typically 10% from the measured ones, but small ones can be far off, and in four salts with nearly degenerate d orbitals Fe's Mössbauer splittings were mostly 1.6 to 3 times too large."}, "notes": ["The gradients are for atoms at rest. Vzz is the tensor's principal value of largest size. A coupling is the size of eQVzz/h, for the isotope's tabulated quadrupole moment Q (Stone, IAEA, INDC(NDS)-0833, 2021).", "Spin–orbit coupling is left out, which can move the gradients at and beside Sn. In our tests it moved some heavy elements' by next to nothing, and Bi's in Bi₂Se₃ by over half.", "The gradients are those of the magnetic state, whose order, uneven filling of the orbitals or slight distortion can give a site a gradient or an asymmetry that the structure's symmetry forbids. Where it makes a site's atoms differ, the largest is given. An NQR line leaves out the hyperfine field of that order, which would split it.", "The remaining notes are on the crystal's structure and ground state.", "r²SCAN can give a metal moments that are too large, or that the real one lacks, and can choose the wrong order."], "caution": "Some of these results are doubtful; see the notes after them.", "structure": {"cell": {"a": 4.575, "c": 17.012}, "sites": [["La", "4e", 0, 0, 0.1756], ["Sc", "4c", 0, 0.5, 0], ["Sn", "4e", 0, 0, 0.379]], "relaxed_in": "r²SCAN", "starting_structure": "a guess, made by putting other elements into another crystal's structure, and relaxing or resizing it with learned potentials"}, "values": {"sites": {"La": {"Vzz_1e21_V_per_m2": -0.44, "asymmetry": 0.0, "isotope": "139La", "quadrupole_coupling_size_MHz": 2.22, "highest_NQR_line_MHz": 0.475}, "Sc": {"Vzz_1e21_V_per_m2": 0.73, "asymmetry": 0.62, "Vzz_axis": "at right angles to c", "isotope": "45Sc", "quadrupole_coupling_size_MHz": 3.86, "highest_NQR_line_MHz": 0.794}, "Sn": {"Vzz_1e21_V_per_m2": -0.6, "asymmetry": 0.0}}}, "ground_state": {"method": "r²SCAN", "program": "dft", "energy_above_hull_meV_per_atom": 0, "magnetic_order": "ferromagnetic"}, "notes_on_the_results": {"notes": ["At La and Sn, a coarser mesh of k-points may change the gradient by up to a quarter, or by 0.04 × 10²¹ V/m² where it is small."]}, "run_times": {"this_property": ["r²SCAN single point with electric field gradients, 2 runs (6 atoms, spin-polarised): 28 s (1,125 k-points) and 40 s (2,352 k-points) on 16 vCPUs (AMD EPYC)."]}}